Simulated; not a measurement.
{"conductor": "RhAl (CsCl type)", "space_group": "Pm-3m (221)", "shape": "a free-standing wire along [111]", "atoms_in_the_bare_cut's_repeat": "Al3Rh3", "nominal_diameter_nm_at_r²SCAN's_lattice": 0.44, "series": ["The wires of RhAl (CsCl type) along [111]"], "about": "The ballistic conductance counts the channels that are open along the current, with the atoms at rest. It's the most that this perfect periodic structure could pass, with ideal contacts, and isn't a resistivity: a real line conducts far less once it's longer than a mean free path, and roughness can scatter its surface's states most.", "method": "Plane-wave PAW DFT in VASP, in r²SCAN, PBEsol and RPBE, at 450 eV, with the datasets Al and Rh_pv, about 11 Å of vacuum and no dipole correction. The structure is r²SCAN's, and in PBEsol and RPBE it's scaled evenly to that method's own bulk volume, without being relaxed again. The self-consistent run, which gives the work function, has a Gaussian smearing of 0.06 eV, and k-points that span 60 Å or more. In its fixed potential we took the bands and their slopes at 52 k-points in r²SCAN, on a mesh that is 4 times as fine near the Fermi level. Our own script then continued each level linearly across its cell of that mesh, found the chemical potential at 300 K, and averaged the number of open channels over the electrons' energies. The bulk's values are calculated likewise, along the same direction. The nominal diameter and cross-section are those of a cylinder that holds the conductor's atoms at the bulk's mean volume for an atom. The excess energy is at 0 K, over as much of the bulk crystal as its atoms make. 1 fΩ m² is 10⁻¹⁵ Ω m², and one quantum is 77.5 µS.", "structure_found_by": "Of the round cuts of about this diameter through the crystal, we took the one that breaks the fewest bonds for its girth and keeps near the formula, by a count of bonds and not by DFT. It keeps r²SCAN's bulk lattice along its axis, in the shortest repeat. PBEsol relaxed all its atoms, both as cut and from a shaken start with no symmetry. The shaken one ended no lower, to within 4 meV, so r²SCAN then relaxed the other. Longer repeats and other packings weren't searched, so it needn't be the lowest form, and a real wire might reconstruct or break up. r²SCAN's relaxation has 0.1 eV of smearing, and k-points that span 40 Å or more. With those it also tried a start with parallel moments and one with mixed signs. The cell is 0.013 eV lower with moments, so it was relaxed again with them, and the other methods start from those. Each method's final run also started from larger moments, whose state is taken, with no further relaxation, if it's over 3 meV lower. r²SCAN was also searched again with its final run's settings, from parallel and mixed moments, and the lowest settled state is taken if it's over 3 meV lower, in that method alone and with no further relaxation. Another magnetic order may be lower still.", "tests": "Our sums gave free electrons' exact conductance within 1% in one, two and three dimensions, but they can miscount at a node or a small gap, usually upwards, unless the mesh there is very fine. Several metals' bulk conductances are within about 1% of those that a second code, our DFT code, gave by another method, and CoSi's and CuAl2's within 3%. A finer mesh moved most tested bulks' by at most about 1%. In six wires, of Cu, Ru, Mo, NiAl, CoSi and NbAs, a cutoff of 600 eV, 5 Å more vacuum or denser k-points in the self-consistent run moved r²SCAN's conductance by at most 1.3%, its excess energy by 0.2% and its work function by 0.09 eV (2%). Two other settings matter more. ", "lab_check": "The conductance hasn't been checked against measurements. The work functions missed our check, on 24 clean faces of ten elements, in films of 1.5 nm or more, against Derry, Kern and Worth's recommended values (as arXiv:1902.07811 quotes them). On average r²SCAN's were 0.28 eV (5.9%) off, PBEsol's 0.20 eV (4.2%) and RPBE's 0.41 eV (8.7%), mostly too low, where our mark was 5%. Their changes between faces were 38 to 43% off, against a mark of 35%, though about 89% had the right sign.", "doubts": ["Some of these results are doubtful; see the notes after them."], "results": {"r²SCAN": {"ballistic_conductance_along": {"[111]": {"in_quanta_of_2e2_over_h": 1.76, "per_area_of_the_cross_section_per_fOhm_m2": 0.889, "the_bulk's_per_fOhm_m2": 0.418, "over_the_bulk's": 2.13, "quanta_with_the_chemical_potential_shifted_by_eV": {"-0.2": 1.56, "-0.1": 1.53, "+0.1": 1.28, "+0.2": 1.91}, "percent_in_the_up_spin": 57, "conductivity_over_the_bulk's_if_all_states_had_one_lifetime": 1.33}}, "density_of_states_at_the_chemical_potential_per_eV_and_atom_of_the_conductor": 1.1, "the_bulk's_density_of_states": 0.217, "work_function_eV": 4.7, "excess_energy_eV_per_atom": 1.882, "excess_energy_per_nominal_surface_J_m2": 2.53, "moments_in_the_atoms'_spheres_muB": {"least": 0.0, "most": 0.27, "sum": 0.81}}, "PBEsol": {"lengths_scaled_by": 0.9982, "ballistic_conductance_along": {"[111]": {"in_quanta_of_2e2_over_h": 2.05, "per_area_of_the_cross_section_per_fOhm_m2": 1.04, "the_bulk's_per_fOhm_m2": 0.43, "over_the_bulk's": 2.41, "quanta_with_the_chemical_potential_shifted_by_eV": {"-0.2": 1.39, "-0.1": 1.73, "+0.1": 2.08, "+0.2": 2.0}, "percent_in_the_up_spin": 49, "conductivity_over_the_bulk's_if_all_states_had_one_lifetime": 1.18}}, "density_of_states_at_the_chemical_potential_per_eV_and_atom_of_the_conductor": 1.33, "the_bulk's_density_of_states": 0.233, "work_function_eV": 4.74, "excess_energy_eV_per_atom": 1.941, "excess_energy_per_nominal_surface_J_m2": 2.61, "moments_in_the_atoms'_spheres_muB": {"least": 0.01, "most": 0.22, "sum": 0.69}}, "RPBE": {"lengths_scaled_by": 1.0138, "ballistic_conductance_along": {"[111]": {"in_quanta_of_2e2_over_h": 1.86, "per_area_of_the_cross_section_per_fOhm_m2": 0.911, "the_bulk's_per_fOhm_m2": 0.427, "over_the_bulk's": 2.14, "quanta_with_the_chemical_potential_shifted_by_eV": {"-0.2": 1.37, "-0.1": 1.63, "+0.1": 1.91, "+0.2": 2.0}, "percent_in_the_up_spin": 54, "conductivity_over_the_bulk's_if_all_states_had_one_lifetime": 1.08}}, "density_of_states_at_the_chemical_potential_per_eV_and_atom_of_the_conductor": 1.26, "the_bulk's_density_of_states": 0.254, "work_function_eV": 4.57, "excess_energy_eV_per_atom": 1.572, "excess_energy_per_nominal_surface_J_m2": 2.05, "moments_in_the_atoms'_spheres_muB": {"least": 0.0, "most": 0.22, "sum": 0.66}}, "PBEsol+SOC": {"no_result": "It's magnetic in PBEsol, and we added spin–orbit coupling only where there are no moments."}}, "agreement_on_the_conductance_per_area": {"[111]": {"range_across_methods_as_percent_of_their_mean": 16, "it_is": "above the bulk's in every method"}}, "inside_the_wire": {"about": "In r²SCAN. The shares of the conductance along [111] weigh each state by its projections on the atoms' spheres, which favour d orbitals.", "a_bond_joins_atoms_of_the_ideal_cut_within_A": 3.09, "percent_of_the_bulk's_bonds_lost": 57, "mean_change_in_a_bond's_length_percent": -4.0, "widest_distance_across_between_nuclei_A": 2.3, "percent_of_atoms_that_lost_a_bond": 100, "percent_of_the_conductance_on_those": 100}, "structure_in_r²SCAN": {"repeat_A": [[5.157, 0.0, 0.0]], "currents'_directions": {"[111]": [1.0, 0.0, 0.0]}, "atoms_A": [["Rh", 0.0, 3.45, 4.717], ["Al", 2.579, 3.45, 4.645], ["Rh", 3.438, 4.54, 6.605], ["Al", 0.861, 4.602, 6.641], ["Al", 4.296, 2.298, 6.641], ["Rh", 1.719, 2.36, 6.605]], "their_moments_muB": [0.2, 0.0, 0.2, 0.0, 0.0, 0.2]}, "notes_on_the_results": {"doubts": ["It has moments in r²SCAN, unlike the bulk in these runs. r²SCAN tends to overestimate a metal's moments, so they may be too large or spurious.", "Its moments gain only 13 meV, on few k-points, and weren't checked on denser ones, which removed some such gains in other wires."]}, "run_times": ["r²SCAN relaxation of a bulk crystal, in VASP, 2 runs (2 atoms): 19 to 41 s each on 16 vCPUs (AMD EPYC, Intel Xeon).", "r²SCAN bands of a bulk crystal, in VASP (2 atoms): 330 s on 16 vCPUs (AMD EPYC).", "PBEsol relaxation of a bulk crystal, in VASP, 2 runs (2 atoms): 8 to 13 s each on 16 vCPUs (AMD EPYC).", "PBEsol bands of a bulk crystal, in VASP (2 atoms): 99 s on 16 vCPUs (AMD EPYC).", "RPBE relaxation of a bulk crystal, in VASP, 2 runs (2 atoms): 7 to 17 s each on 16 vCPUs (Intel Xeon).", "RPBE bands of a bulk crystal, in VASP (2 atoms): 109 s on 16 vCPUs (AMD EPYC).", "PBEsol bands with spin–orbit coupling of a bulk crystal, in VASP (2 atoms): 433 s on 16 vCPUs (AMD EPYC).", "PBEsol relaxation of a wire, in VASP, 2 runs (6 atoms): 27 to 49 s each on 16 vCPUs (AMD EPYC).", "r²SCAN relaxation of a wire, in VASP, 2 runs (6 atoms): 71 to 111 s each on 16 vCPUs (AMD EPYC).", "r²SCAN single point of a wire, in VASP, 5 runs (6 atoms): 67 to 132 s each on 16 vCPUs (AMD EPYC, Intel Xeon).", "r²SCAN bands of a wire, in VASP (6 atoms): 656 s on 16 vCPUs (AMD EPYC).", "r²SCAN single point of a bulk crystal, in VASP (2 atoms): 65 s on 16 vCPUs (AMD EPYC).", "PBEsol bands of a wire, in VASP (6 atoms): 381 s on 16 vCPUs (AMD EPYC).", "PBEsol single point of a wire, in VASP (6 atoms): 68 s on 16 vCPUs (Intel Xeon).", "PBEsol single point of a bulk crystal, in VASP (2 atoms): 31 s on 16 vCPUs (AMD EPYC).", "RPBE bands of a wire, in VASP (6 atoms): 430 s on 16 vCPUs (AMD EPYC).", "RPBE single point of a wire, in VASP (6 atoms): 54 s on 16 vCPUs (Intel Xeon).", "RPBE single point of a bulk crystal, in VASP (2 atoms): 30 s on 16 vCPUs (AMD EPYC)."]}